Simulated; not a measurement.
{"step": "SiH2Cl* → SiHCl* + H*", "face": "Cu(111)", "about": "Part of a network of reactions for the thermal atomic layer deposition of Cu on itself. The slab was cut from the crystal at rev-vdW-DF2's lattice (a = 3.608 Å), and is 6.2 Å thick, with its lowest 50% of atoms held. In rev-vdW-DF2's tests of this slab with Cl, CO and an adatom, a finer k-mesh than the energies' moved an energy of adsorption by up to 0.02 eV (1.4%), a wider cell (where the site was the same) by 0.03 eV (2.2%), and more held layers by 0.04 eV (3.0%), where the percentages are of those energies' mean size.", "method": "Plane-wave PAW DFT in our DFT code. rev-vdW-DF2 made the structures and vibrations, from starts that learned potentials proposed, and r²SCAN+rVV10, optB88-vdW and RPBE are single points on those structures. optB88-vdW is close kin to rev-vdW-DF2, so their agreement shows little, and RPBE has no dispersion, so it binds large fragments too weakly. A star marks what is adsorbed. Each fragment is alone in its cell on a clean face, where a film that grows is crowded and rough. Energies are electronic, with no zero-point energy unless they say so. The slab is Cu64, with its lowest 32 atoms held, in a cell of 0.90 nm² by 22.5 Å, with a dipole correction. Its k-mesh is 2×2 shifted for structures and 4×4 shifted for energies, which are extrapolated from a Gaussian smearing of 0.2 eV. Each energy had a search for lower electronic states. rev-vdW-DF2's also tested for a magnet, and the other methods have spin only where it found one. Wavenumbers are with the slab held still, so by the reduced mass the stretch of a bond to one of its atoms is too low, by up to about half where that atom is much the lighter. Reactants and products are each at their lowest found, and apart, from runs that aren't among those timed here. Atoms count as bonded within 1.22 times the sum of their covalent radii plus 0.1 Å, and hollows of different stacking aren't told apart.", "search": "The learned potential PET-MAD began 18 scans and 40 guesses with the bonds half made, and refined the lowest, which it also tried at 24 other places. Another learned potential climbed from 32 copies of the lowest tops. DFT tried 4 of the lowest paths, and a lower one may exist. Moves between sites and conformers are taken to be faster than the step. One calculator jumped between all these structures, which is the likely cause of any warning on its trajectory's energy.", "known_errors": ["Against 15 barriers of small molecules on Ru, Rh, Ir and NiAl, derived from measurements (three are those of functionals that match molecular beams, one of them RPBE), the mean absolute error was 0.41 eV (46% of the mean size) in rev-vdW-DF2, 0.50 (55%) in r²SCAN+rVV10, 0.35 (39%) in optB88-vdW and 0.16 (18%) in RPBE. On average rev-vdW-DF2 put the 7 from the gas 0.56 eV (77%) too low, the 5 splittings on the surface 0.29 eV (31%) too low and the 3 recombinations 0.28 eV (22%) too high. In rev-vdW-DF2, 29 differences between them of over 0.2 eV (0.87 on average) were 58% off, and 86% had the right sign. So rev-vdW-DF2 missed our pass mark (0.2 eV and 25%, with differences under 50% off and 85% right in sign). RPBE met it. Trends between faces are barely tested. No measured case had a halogen, a precursor or a large ligand, or was on Mo or a silicide.", "A random 162 steps were searched again on PET-MAD alone, about three times as hard and from another seed. In rev-vdW-DF2 its top was over 0.1 eV lower (about 14% of a typical barrier) in 24, and that much higher in 11. Only 10 of the lower ones were converged saddles that lead to the products, and those were at most 0.5 eV lower.", "As a test of the program alone, VASP made r²SCAN+rVV10 single points on the same structures for 1099 steps of smaller fragments without spin. Its barriers differed from our DFT code's by a mean 0.004 eV (0.6% of their mean size), and by at most 0.03."], "outcome": "The top is a saddle that was converged on DFT's forces, with a negative curvature along its mode. DFT relaxations from its two sides gave the structures before and after it. Those could stop at 0.05 eV/Å, so either may be a shelf and no true minimum.", "top_above_the_reactants_eV": {"rev-vdW-DF2": 0.3, "r²SCAN+rVV10": 0.33, "optB88-vdW": 0.34, "RPBE": 0.26, "range": "0.08 eV, 26% of their mean size (0.04 eV without RPBE)"}, "reaction_energy_eV": {"rev-vdW-DF2": 0.07, "r²SCAN+rVV10": 0.06, "optB88-vdW": 0.1, "RPBE": 0.02, "range": "0.08 eV, of values near zero (0.04 eV without RPBE)", "signs": "too near zero to tell"}, "rates": {"about": "By transition-state theory, at kT/h over the highest in free energy of the top and the two sides, with no tunnelling, diffusion or count of equivalent paths. Where two fragments meet, a constant is per site, and is to be multiplied by both coverages. The adsorbate's atoms vibrate harmonically on a rigid slab, with imaginary modes and those under 50 cm⁻¹ raised to that, which understates the entropy of what is loosely bound.", "°C": [200, 300, 400], "forward": {"rev-vdW-DF2_zero_point_change_to_the_top_eV": -0.09, "rev-vdW-DF2_prefactor_over_the_top_at_300_°C_per_s": "1.3e+13", "log10_rate_constant_per_s": {"rev-vdW-DF2": [10.7, 11.2, 11.6], "r²SCAN+rVV10": [10.5, 11.0, 11.4], "optB88-vdW": [10.3, 10.9, 11.3], "RPBE": [11.2, 11.6, 11.9], "range": [0.9, 0.7, 0.6], "range_without_RPBE": [0.4, 0.3, 0.3]}}, "backward": {"rev-vdW-DF2_zero_point_change_to_the_top_eV": -0.05, "rev-vdW-DF2_prefactor_over_the_top_at_300_°C_per_s": "1.0e+13", "log10_rate_constant_per_s": {"rev-vdW-DF2": [11.0, 11.4, 11.7], "r²SCAN+rVV10": [10.6, 11.1, 11.4], "optB88-vdW": [10.8, 11.3, 11.6], "RPBE": [10.9, 11.3, 11.6], "range": [0.4, 0.3, 0.3], "range_without_RPBE": [0.4, 0.3, 0.3]}}}, "in_rev-vdW-DF2": {"apart": {"SiH2Cl*": "Si to 3 Cu; H to 1 Cu", "H*": "H to 3 Cu", "SiHCl*": "Si to 3 Cu"}, "along_the_path": {"before": {"eV_against_the_top_on_the_structures_mesh": -0.28, "parting_Si1–H3_Å": 1.6, "bonded": "Si to 3 Cu; H to 1 Cu"}, "top": {"eV_against_the_top_on_the_structures_mesh": 0.0, "parting_Si1–H3_Å": 2.16, "bonded": "Si to 3 Cu; H to 1 Cu"}, "after": {"eV_against_the_top_on_the_structures_mesh": -0.13, "parting_Si1–H3_Å": 2.95, "bonded": "Si to 3 Cu; H to 3 Cu"}}, "at_the_top": {"bonds_to_the_slab_Å": {"Si1–Cu(s)": [2.3, 2.32, 2.71], "H3–Cu(s)": [1.62]}, "own_bonds_Å": {"Si1–H2": 1.5, "Si1–Cl4": 2.1}, "bader_charge_e": -0.06, "bader_charges_e": {"Si1": 1.52, "H2": -0.62, "H3": -0.24, "Cl4": -0.73}, "work_function_eV": {"clean": 5.02, "with_it": 5.1}, "d_band_centre_of_the_bonded_atoms_when_clean_eV": -2.44, "largest_move_of_a_slab_atom_Å": 0.08, "wavenumbers_cm-1": "550i 30 46 84 156 256 370 483 511 738 1368 2103", "structure_Å": "Si1 0.00 0.00 1.90; H2 -0.97 0.69 2.81; H3 0.67 1.94 1.23; Cl4 1.41 -0.73 3.27; Cu(s) -0.40 -1.34 0.06; Cu(s) -1.70 0.86 -0.03; Cu(s) 0.94 0.91 0.01"}}, "run_times": ["a search for a fragment's poses with the learned potential PET-MAD (68 atoms): 97 s on 16 vCPUs (AMD EPYC).", "a search for a step's saddles with the learned potential PET-MAD (68 atoms): 493 s on 16 vCPUs (Intel Xeon).", "rev-vdW-DF2 search for a saddle and its ends in our DFT code, with the learned potential PET-MAD choosing the steps, 2 runs (68 atoms): 363 to 787 s each on 16 vCPUs (AMD EPYC, Intel Xeon).", "rev-vdW-DF2 relaxation of a slab in our DFT code (64 atoms): 33 s on 16 vCPUs (AMD EPYC).", "rev-vdW-DF2 single point on a slab in our DFT code, with a search for lower electronic states, 3 runs (64 to 68 atoms): 61 to 339 s each on 16 vCPUs (AMD EPYC, Intel Xeon).", "r²SCAN+rVV10 single point on a slab in our DFT code, with a search for lower electronic states, 2 runs (64 to 68 atoms): 156 to 248 s each on 16 vCPUs (AMD EPYC).", "optB88-vdW single point on a slab in our DFT code, with a search for lower electronic states, 2 runs (64 to 68 atoms): 51 to 180 s each on 16 vCPUs (AMD EPYC, Intel Xeon).", "RPBE single point on a slab in our DFT code, with a search for lower electronic states, 2 runs (64 to 68 atoms): 42 to 58 s each on 16 vCPUs (AMD EPYC, Intel Xeon).", "searches for saddles and their ends with a learned potential, and not DFT (68 atoms): 19 s on one shared H100.", "rev-vdW-DF2 force constants of an adsorbate by finite differences in our DFT code (68 atoms): 522 s on 16 vCPUs (Intel Xeon)."]}